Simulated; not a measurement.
{"formula": "Ca3P2", "space_group": "C2/m", "property": "electric field gradients and quadrupole couplings", "method": {"name": "r²SCAN+rVV10", "program": "dft", "known_error": "In our tests on 74 crystals, 83 quadrupole couplings of various elements lay typically 10% from the measured ones, and within 25% four times in five, though small ones can be far off."}, "notes": ["The gradients are for atoms at rest. Vzz is the tensor's principal value of largest size. A coupling is the size of eQVzz/h, for the isotope's tabulated quadrupole moment Q (Stone, IAEA, INDC(NDS)-0833, 2021). A site's number counts its element's sites in the structure's order.", "The remaining notes are on the crystal's structure and ground state.", "The gap in r²SCAN+rVV10 is typically 20 to 30% too narrow, by our tests."], "caution": "Some of these results are doubtful; see the notes after them.", "values": {"sites": {"Ca1": {"Vzz_1e21_V_per_m2": 1.22, "asymmetry": 0.18, "Vzz_axis": "towards a neighbouring P", "isotope": "43Ca", "quadrupole_coupling_size_MHz": 1.2, "highest_NQR_line_MHz": 0.257}, "Ca2": {"Vzz_1e21_V_per_m2": 1.97, "asymmetry": 0.02, "Vzz_axis": "towards a neighbouring P", "isotope": "43Ca", "quadrupole_coupling_size_MHz": 1.94, "highest_NQR_line_MHz": 0.416}, "Ca3": {"Vzz_1e21_V_per_m2": -2.25, "asymmetry": 0.99, "isotope": "43Ca", "quadrupole_coupling_size_MHz": 2.22, "highest_NQR_line_MHz": 0.426}, "Ca4": {"Vzz_1e21_V_per_m2": -1.53, "asymmetry": 0.09, "Vzz_axis": "towards a neighbouring P", "isotope": "43Ca", "quadrupole_coupling_size_MHz": 1.51, "highest_NQR_line_MHz": 0.323}, "Ca5": {"Vzz_1e21_V_per_m2": 1.76, "asymmetry": 0.52, "Vzz_axis": "towards a neighbouring P", "isotope": "43Ca", "quadrupole_coupling_size_MHz": 1.74, "highest_NQR_line_MHz": 0.362}, "P1": {"Vzz_1e21_V_per_m2": 1.38, "asymmetry": 0.09}, "P2": {"Vzz_1e21_V_per_m2": 2.03, "asymmetry": 0.54}, "P3": {"Vzz_1e21_V_per_m2": 2.93, "asymmetry": 0.49}}}, "structure": {"cell": {"a": 16.991, "b": 4.459, "c": 10.763, "beta": 98.31}, "sites": [["Ca", "2a", 0, 0, 0], ["Ca", "4i", 0.0278, 0, 0.6596], ["Ca", "4i", 0.2945, 0, 0.3728], ["Ca", "4i", 0.3265, 0, 0.0271], ["Ca", "4i", 0.3705, 0, 0.712], ["P", "4i", 0.1395, 0, 0.4831], ["P", "4i", 0.182, 0, 0.1369], ["P", "4i", 0.4666, 0, 0.186]], "relaxed_in": "r²SCAN+rVV10", "starting_structure": "a calculated one from the Open Quantum Materials Database"}, "ground_state": {"method": "r²SCAN+rVV10", "program": "dft", "energy_above_hull_meV_per_atom": 0, "magnetic_order": "none"}, "notes_on_the_results": {"notes": ["Where the asymmetry is near 1, Vzz's sign and axis say little."]}, "run_times": {"this_property": ["r²SCAN+rVV10 single point with electric field gradients (15 atoms, 108 k-points): 11 s on 16 vCPUs (AMD EPYC)."]}}